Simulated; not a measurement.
{"formula": "LaHf2N3", "space_group": "P-3m1", "property": "plasma frequency and Fermi velocity", "method": {"name": "r²SCAN", "program": "The DFT code and BoltzTraP2 26.3.1", "known_error": "In our tests on 28 metals, its plasma frequencies missed the measured ones by 13% in the median and were mostly too high, most of all in the magnets Fe and FeSn, at 1.7 and 2.6 times the measured."}, "notes": ["BoltzTraP2 interpolated the bands from 303 irreducible k-points. The sums over the Fermi surface are at 300 K, without spin–orbit coupling. The plasma frequency is Drude's, unscreened. All electrons are taken to have one mean free path λ, which isn't calculated. Correlations that make electrons heavier are left out."], "values": {"plasma_frequency_eV": 4.59, "rms_fermi_velocity_1e5_m_per_s": 6.88, "resistivity_times_mean_free_path_1e-16_ohm_m2": 17.2, "lowest_plasma_frequency_eV": 4.24, "highest_plasma_frequency_eV": 4.76, "resistivity_times_mean_free_path_along_best_axis_1e-16_ohm_m2": 16.3, "resistivity_times_mean_free_path_along_worst_axis_1e-16_ohm_m2": 19.3}, "structure": {"cell": {"a": 3.283, "c": 8.619}, "sites": [["La", "1a", 0, 0, 0], ["Hf", "2d", "1/3", "2/3", 0.342], ["N", "1b", 0, 0, 0.5], ["N", "2d", "1/3", "2/3", 0.7825]], "relaxed_in": "r²SCAN", "starting_structure": "a calculated one from the Open Quantum Materials Database"}, "ground_state": {"method": "r²SCAN", "program": "dft", "energy_above_hull_meV_per_atom": 0, "magnetic_order": "none"}, "notes_on_the_results": {"notes": ["The plasma frequency is 4.76 eV in the ab plane and 4.24 along c, with a root mean square of 4.59. On their own k-mesh, these sums have 0.23 states per eV and atom at the Fermi level.", "The resistivity times λ is 16.3 × 10⁻¹⁶ Ω m² in the ab plane and 19.3 along c, with a harmonic mean of 17.2."]}, "run_times": {"this_property": ["r²SCAN single point with band energies, 3 runs (6 atoms, 576 k-points): from 15 s (bands at 303 k-points) to 18 s (bands at 320 k-points) on 4 vCPUs (AMD EPYC), summing to 49 s.", "BoltzTraP2, band interpolation and Boltzmann transport, 2 runs (6 atoms, 2 bands): 7 s (119 irreducible k-points) and 9 s (303 irreducible k-points) on 4 vCPUs (AMD EPYC).", "Together these used 4.3 vCPU-minutes."]}}